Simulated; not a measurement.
{"formula": "La2Cu3AuAl4", "space_group": "P-4m2", "property": "optical response and colour of a metal", "method": {"name": "r²SCAN", "program": "dft", "known_error": "In our tests on 21 metals, its reflectance near 633 nm missed the measured one by 4 percentage points in the median, but by 19 to 28 in copper, TiN and AuAl₂, and in an earlier test by 38 in VN."}, "notes": ["The spectrum is that of independent particles, without local fields or spin–orbit coupling. The free electrons' damping isn't calculated, but taken as 0.1 eV. The transitions between bands are smeared by 0.1 eV, and their lifetimes, which would smooth peaks and dips, are left out.", "A reflectance is a flat surface's at normal incidence, and the colour is that of its mirror reflection in daylight. They and ε are means over polarisations. The film is free-standing and has that mean ε, and the sunlight is AM1.5G. The sphere is far smaller than the wavelength, and a value for a range is a mean over photon energy. The dip is the lowest clear local minimum from 390 to 750 nm, and its place is only rough.", "r²SCAN puts the filled d bands of Cu too high, so any transitions from them begin too low, in a true metal by some tenths of an eV. r²SCAN misplaces the f levels of La, so the transitions from or to them are unreliable.", "The lowest plasmon is taken as the first energy at which ε₁ rises through zero with an ε₂ under 2, or under 5 if that zero is sharp. The strongest peak of energy loss can lie far higher. Over 8 eV ε₁ often grazes zero, so the plasmon can be many eV wide, and another zero could have counted. Its energy hasn't been tested against measurement."], "values": {"unscreened_plasma_energy_of_free_electrons_eV": 4.66, "least_unscreened_plasma_energy_over_polarisations_eV": 3.77, "polarisation_of_plasmon_and_onset": "across c", "lowest_plasmon_eV": 12.93, "interband_onset_eV": null, "reflectance_percent": {"450 nm": 51, "550 nm": 52, "633 nm": 50, "650 nm": 52}, "permittivity_at_633_nm": {"ε1": -2.0, "ε2": 13}, "dip_in_reflectance": {"wavelength_nm": 610, "reflectance_percent": 49}, "interband_ε2": {"0.5 eV": 66, "0.75 eV": 44, "1 eV": 27, "1.25 eV": 23, "1.5 eV": 17, "2 eV": 13, "3 eV": 9.1, "5 eV": 8.7}, "plasmonic_quality_−ε1/ε2_at_633_nm": 0.16, "colour_CIELAB": {"L*": 77, "a*": -1, "b*": 0, "C*": 1}, "sunlight_absorbed_by_an_opaque_piece_percent": 38, "daylight_through_a_10_nm_film_percent": 30, "width_of_hyperbolic_range_eV": 0.0, "absorption_of_a_small_sphere_in_water_um2_per_um3": {"400 to 700 nm": 22, "700 to 1350 nm": 6.2}, "mean_interband_ε2_from_800_to_2500_nm": 33}, "structure": {"cell": {"a": 4.317, "c": 10.308}, "sites": [["La", "2g", 0, 0.5, 0.2518], ["Cu", "1a", 0, 0, 0], ["Cu", "2g", 0, 0.5, 0.6262], ["Au", "1b", 0.5, 0.5, 0], ["Al", "1c", 0.5, 0.5, 0.5], ["Al", "1d", 0, 0, 0.5], ["Al", "2g", 0, 0.5, 0.8674]], "relaxed_in": "r²SCAN", "starting_structure": "a calculated one from the Alexandria database"}, "ground_state": {"method": "r²SCAN", "program": "dft", "energy_above_hull_meV_per_atom": 48, "magnetic_order": "none"}, "notes_on_the_results": {"notes": ["The free electrons' plasma energy is 4.66 eV (5.0 across c and 3.8 along c). The plasmon is given for light polarised across c, where the crystal conducts best. That polarisation's ε₁ first rises through zero at 3.45 eV, but with an ε₂ of 5.9 that is too damped to count as a plasmon. The lowest zero that is sharp, or has little loss, is the plasmon at 12.93 eV.", "Up to 8 eV, the mean ε₂ of the transitions between bands has a local peak of 9.7 at 4.2 eV. For light polarised across c, the ε₂ of the transitions between bands is already over 1 at 0.3 eV, the lowest energy that is looked at, so no onset is given. A clear window, in which it stays under 1 just above the plasmon, is looked for only where the plasmon lies under 5 eV.", "At 633 nm, depending on the polarisation, it reflects 51% across c and 49% along c, a contrast of 2 points.", "Between 0.5 and 5 eV, a small sphere of it in water absorbs with its most prominent peak at 3.24 eV, where its cross-section for each volume is 49 μm² per μm³ and ε is −2.2 + 6.0i for the polarisation that absorbs most. The sphere's plasmon needs ε₁ near −3.5 and a small ε₂.", "From 4.61 eV to 5.27 eV, ε₁ is negative for one polarisation and positive for another, and that is the widest of several such stretches. But to count as hyperbolic it has to be larger in size than ε₂ in both, and no such range is 0.05 eV wide. Within that stretch it comes nearest at 5.04 eV, where ε is −2.0 + 8.8i across c and 0.60 + 8.5i along c."]}, "run_times": {"this_property": ["r²SCAN single point with independent-particle optics (10 atoms, 294 k-points, 147-point k-mesh for the optics, 138 bands, k·p interpolation between the k-points): 94 s on 4 vCPUs (AMD EPYC)."]}}